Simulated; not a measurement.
{"formula": "Rb3Ac3PuS8", "space_group": "R-3m", "property": "relaxed structure and formation energy", "method": {"name": "r²SCAN+rVV10", "program": "dft", "known_error": "On compounds of Pa to Cm in our tests, with or without rVV10, it missed over 50 measured formation enthalpies by 0.07 to 0.08 eV per atom and 147 volumes by 2.2% on average."}, "notes": ["A learned potential took the relaxation's first steps, and DFT finished it. No distortion of lower symmetry was looked for, except any that an order of spins or orbitals brings, so the crystal may be unstable against one.", "The values with spin–orbit coupling rest on a further run, with no atom moved and the spins started along c. All the others leave it out. With Pa to Cm we haven't tested the coupling's effect on the formation energy against measurement, and it can differ much between functionals and between programs.", "The hull is built from a list of measured and predicted phases of these elements, in the same method. Most of those were relaxed by a learned potential and then loosely by DFT, which in a few left the potential's cell as it was.", "In our tests the cohesive energies of Th to Cm missed by up to 1 eV per atom.", "The density takes Pu's mass number as 244.", "A label such as S1 counts that element's sites, in the structure's order.", "The formation energy is relative to bcc Rb, fcc Ac, distorted δ-Pu (not its usual form, antiferromagnetic in r²SCAN+rVV10, unlike the real metal) and orthorhombic S₈.", "Our list of phases has no other structure of this formula, so none was compared.", "A partly filled 5f shell has several states in r²SCAN, and a calculation can end in one that is up to 0.1 eV per atom above the lowest, with another gap and another ranking of the magnetic orders.", "The moments on plutonium are the spins alone, without the orbital moment, which opposes the spin and is usually as large or larger. The real moments on plutonium, and their order, may be quite different, or they may vanish. With five 5f electrons plutonium's real moment is about 1 μB at most, and with six it is zero, so a larger spin here doesn't mean a larger real moment.", "Actinium and plutonium have no stable isotopes, so this crystal is radioactive.", "With spin–orbit coupling a gap in r²SCAN+rVV10 is usually too narrow, so it needn't be nearer the real one than the gap without.", "r²SCAN+rVV10 can choose the wrong magnetic order, or give one to a crystal that really has none."], "caution": "Some of these results are doubtful; see the notes after them.", "structure": {"cell": {"a": 8.697, "c": 23.019}, "sites": [["Rb", "9d", 0.5, 0, 0.5], ["Ac", "9e", 0.5, 0, 0], ["Pu", "3a", 0, 0, 0], ["S", "6c", 0, 0, 0.264], ["S", "18h", 0.153, 0.847, 0.0636]], "relaxed_in": "r²SCAN+rVV10", "before_relaxation": {"source": "a calculated one from the Alexandria database", "space_group": "R-3m", "cell": {"a": 8.744, "c": 23.402}, "sites": [["Rb", "9d", 0.5, 0, 0.5], ["Ac", "9e", 0.5, 0, 0], ["Pu", "3a", 0, 0, 0], ["S", "6c", 0, 0, 0.2653], ["S", "18h", 0.153, 0.847, 0.0623]]}}, "values": {"formation_energy_eV_per_atom": -2.082, "energy_above_hull_meV_per_atom": 47, "cohesive_energy_eV_per_atom": 4.9, "band_gap_eV": 0.9, "gap_is_direct": false, "least_direct_gap_eV": 0.98, "density_g_per_cm3": 4.75, "volume_Å3_per_atom": 33.51, "magnetic_order": "ferromagnetic", "kind_of_order_is_decided_in_this_method": false, "net_moment_μB_per_formula_unit": 4.0, "formation_energy_with_spin_orbit_eV_per_atom": -2.087, "band_gap_with_spin_orbit_eV": 0.77, "dimensions_of_bonding": 3, "is_polar": false, "nearest_neighbours_Å": {"Pu–S": 2.73, "Ac–S": 2.98, "Rb–S": 3.36}, "neighbours": {"Rb": "6 S (2 at 3.36 and 4 at 3.38 Å) [RbS₆ octahedron, angles 72 to 108°]", "Ac": "6 S (2 at 2.98 and 4 at 3.00 Å) [AcS₆ octahedron, angles 77 to 103°]", "Pu": "6 S at 2.73 Å [PuS₆ octahedron, angles 86 to 94°]", "S1": "3 Ac at 2.98 Å and 3 Rb at 3.36 Å", "S2": "1 Pu at 2.73 Å, 2 Ac at 3.00 Å and 2 Rb at 3.38 Å"}, "lowest_mixture_of_other_formulas": [{"formula": "RbAcS2", "space_group": "R-3m", "share_of_atoms": 0.648, "formation_energy_eV_per_atom": -2.184, "structure_is_by_analogy": true}, {"formula": "Ac2PuS5", "space_group": "Pnma", "share_of_atoms": 0.152, "formation_energy_eV_per_atom": -2.346, "structure_is_from": "Alexandria"}, {"formula": "RbPuS2", "space_group": "R-3m", "share_of_atoms": 0.114, "formation_energy_eV_per_atom": -1.953, "structure_is_by_analogy": true}, {"formula": "RbPu2S6", "space_group": "Immm", "share_of_atoms": 0.086, "formation_energy_eV_per_atom": -1.566, "structure_is_by_analogy": true}], "energy_above_that_mixture_meV_per_atom": 47}, "notes_on_the_results": {"notes": ["Through its 6 S, Ac shares edges with 4 Ac and 2 Pu. Through its 6 S, Pu shares edges with 6 Ac. That count leaves out Rb.", "The magnetic order is undecided, since the lowest states are too close to rank with confidence.", "The gap depends on the order: in r²SCAN+rVV10 and on the same k-points, another state, with opposed spins and no net moment, has a gap that is 0.09 eV wider.", "The band gap is indirect, from Γ to the zone-boundary point k = (0, 0.5, 1). Both edges of the gap belong to the majority spin. The least direct gap within one spin lies at the zone-boundary point k = (0, 0.5, 1). r²SCAN puts the filled 5f levels of plutonium too high and the empty ones too low, so the real gap may be much wider than r²SCAN's. Here k is in the reciprocal axes of the conventional cell.", "A run with spin–orbit coupling can settle in several states, so it was started both afresh and from the saved density of a run without the coupling. The start from the density gives the values with the coupling, since it ended 43 meV per Pu atom below the fresh start, which had a gap of 1.00 eV. These starts can't rule out a still lower state. Each run that read the density was on the DFT code, and its time includes a repeat of the run that saved it."]}, "run_times": {"relaxation_and_ground_state": ["The learned potential PET-OMat, first guess at the structure, which DFT may not use (15 atoms): 9 s on 4 vCPUs (AMD EPYC).", "r²SCAN+rVV10 single point, 3 runs (15 atoms, spin-polarised): from 3.1 min (32 k-points, light settings) to 5.6 min (25 k-points) on 4 vCPUs (Intel Xeon), summing to 13 min.", "r²SCAN+rVV10 single point, 9 runs (spin-polarised): from 84 s (15 atoms, 128 k-points) to 6.5 min (30 atoms, 48 k-points) on 16 vCPUs (Intel Xeon), summing to 27 min.", "r²SCAN+rVV10 relaxation, 2 runs (spin-polarised): 2.0 min (15 atoms, 50 k-points, 6 steps) and 7.2 min (30 atoms, 24 k-points, 4 steps) on 16 vCPUs.", "r²SCAN+rVV10 single point with band energies, 3 runs (15 atoms, spin-polarised): from 78 s (3×3×3 k-mesh, bands at 14 k-points) to 2.3 min (84 k-points, bands at 70 k-points) on 16 vCPUs (Intel Xeon), summing to 5.2 min.", "r²SCAN+rVV10+SOC single point with band energies, 4 runs (15 atoms, 3×3×3 k-mesh): from 6.6 min (bands at 14 k-points) to 23 min (with a search for the band edges over many further k-points) on 16 vCPUs (Intel Xeon), summing to 55 min.", "Together these used 26 vCPU-hours."]}}